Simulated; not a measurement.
{"formula": "Nb3I7Br", "space_group": "Cm", "property": "a calculation that gave no result", "of": {"calculation": "a fit to the energies of spin orders", "settings": {"transition": "Néel"}}, "method": {"name": "a fit to the energies of spin orders, for the crystal as relaxed in r²SCAN+rVV10", "program": "The DFT code for the ground state"}, "notes": ["The remaining notes are on the crystal's structure and ground state.", "r²SCAN+rVV10 can choose the wrong magnetic order, or give one to a crystal that really has none."], "caution": "The crystal's structure or ground state is in some doubt; see the notes after the results.", "structure": {"cell": {"a": 13.133, "b": 7.582, "c": 9.521, "beta": 132.93}, "sites": [["Nb", "2a", 0, 0, 0], ["Nb", "4b", 0.1951, 0.1947, 0.0014], ["I", "2a", 0.4313, 0, 0.275], ["I", "2a", 0.5173, 0, 0.781], ["I", "2a", 0.9, 0, 0.21], ["I", "4b", 0.1807, 0.2499, 0.2735], ["I", "4b", 0.2698, 0.2455, 0.7761], ["Br", "2a", -0.0072, 0, 0.7212]], "relaxed_in": "r²SCAN+rVV10", "starting_structure": "a calculated one from the Alexandria database"}, "ground_state": {"method": "r²SCAN+rVV10", "program": "dft", "energy_above_hull_meV_per_atom": 17, "magnetic_order": "antiferromagnetic"}, "notes_on_the_results": {"notes": ["The calculation in r²SCAN+rVV10 gave no ordering temperature. The couplings were to be fitted to the energies of collinear orders. 16 runs were made, in cells of up to 22 atoms, of which 7 are left out, for moments that changed their sizes or directions. The k-meshes have 30 to 60 points. That leaves too few to fix the couplings, so there are no values. Spins that turn over or change size with their order don't follow a Heisenberg model.", "The remaining notes are on the crystal's structure and ground state.", "In r²SCAN+rVV10, a gap as narrow as this crystal's is often half the real one, or less."]}, "run_times": {"this_calculation": ["r²SCAN+rVV10 single point, 16 runs (spin-polarised): from 18 s (11 atoms, 60 k-points) to 65 s (22 atoms, 36 k-points) on 16 vCPUs (Intel Xeon), summing to 9.3 min."]}}